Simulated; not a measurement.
{"formula": "Sr2CuPdO4", "space_group": "P4/mmm", "property": "relaxed structure and formation energy", "method": {"name": "r²SCAN+U (U = 3 eV on Cu)", "program": "dft", "known_error": "On oxides, oxysalts and halides of mono- and divalent Cu in our tests, each left out of the fit of its elements' energies, it missed measured formation enthalpies by 0.02 eV per atom on average. Its competing phases and elements may have used any of our builds. Put on one zero, their energies agreed within 0.13 meV per atom in nine of ten, but about one magnetic run in fifty ended in another state."}, "notes": ["A learned potential took the relaxation's first steps, and DFT finished it. No distortion of lower symmetry was looked for, except any that an order of spins or orbitals brings, so the crystal may be unstable against one.", "The hull is built from a list of measured and predicted phases of these elements, in the same method. Most of those were relaxed by a learned potential and then loosely by DFT, which in a few left the potential's cell as it was.", "The energies of the metals with a U, and of O₂, F₂ and Cl₂, each have a shift that is fitted to measured formation enthalpies.", "Our list of phases has no other structure of this formula, so none was compared.", "Its gap is called direct or indirect in the zone of the magnetic cell, which is twice as large as the crystal's primitive cell and folds its bands.", "In our tests on ten oxides and oxychlorides of divalent Cu, the gap in r²SCAN with a U missed measured ones by 0.4 eV on average, and was from 1.0 too narrow to 0.4 too wide.", "r²SCAN+U can choose the wrong magnetic order, or give one to a crystal that really has none.", "Where Cu is beyond divalent, the gap and the moments can be false: r²SCAN with a U gave both to LaCuO₃, whose films are paramagnetic metals (Wang et al., arXiv:2504.07369, 2025)."], "caution": "Some of these results are doubtful; see the notes after them.", "values": {"formation_energy_eV_per_atom": -1.941, "energy_above_hull_meV_per_atom": 39, "band_gap_eV": 0.12, "gap_is_direct": false, "least_direct_gap_eV": 0.52, "density_g_per_cm3": 6.23, "volume_Å3_per_atom": 13.63, "magnetic_order": "antiferromagnetic", "kind_of_order_is_decided_in_this_method": true, "net_moment_μB_per_formula_unit": 0.0, "dimensions_of_bonding": 3, "is_polar": false, "nearest_neighbours_Å": {"Cu–O": 1.94, "Pd–O": 2.04, "Sr–O": 2.63}, "neighbours": {"Sr": "8 O at 2.63 Å [SrO₈ cube]", "Cu": "4 O at 1.94 Å [CuO₄ square]", "Pd": "4 O at 2.04 Å [PdO₄ square]", "O": "1 Cu at 1.94 Å, 1 Pd at 2.04 Å (Cu–O–Pd 180°) and 4 Sr at 2.63 Å"}, "shortest_distances_of_other_pairs_Å": {"Sr–Cu": 3.3, "Sr–Pd": 3.3, "Sr–Sr": 3.44, "Cu–Cu": 3.44, "Pd–Pd": 3.44, "Cu–Pd": 3.98}, "lowest_mixture_of_other_formulas": [{"formula": "Sr2CuO3", "space_group": "Immm", "share_of_atoms": 0.5, "formation_energy_eV_per_atom": -2.375, "structure_is_from": "the Materials Project"}, {"formula": "SrPd3O4", "space_group": "Pm-3n", "share_of_atoms": 0.333, "formation_energy_eV_per_atom": -1.383, "structure_is_from": "the Materials Project"}, {"formula": "SrCuO2", "space_group": "Cmcm", "share_of_atoms": 0.167, "formation_energy_eV_per_atom": -1.993, "structure_is_from": "the Materials Project"}], "energy_above_that_mixture_meV_per_atom": 39}, "structure": {"cell": {"a": 5.628, "c": 3.442}, "sites": [["Sr", "2e", 0, 0.5, 0.5], ["Cu", "1a", 0, 0, 0], ["Pd", "1c", 0.5, 0.5, 0], ["O", "4j", 0.2431, 0.2431, 0]], "relaxed_in": "r²SCAN+U (U = 3 eV on Cu)", "before_relaxation": {"source": "a calculated one, made by putting other elements into a structure from the Materials Project or the Crystallography Open Database and relaxing it with the learned potential PET-OMat", "space_group": "P4/mmm", "cell": {"a": 5.685, "c": 3.476}, "sites": [["Sr", "2e", 0, 0.5, 0.5], ["Cu", "1a", 0, 0, 0], ["Pd", "1c", 0.5, 0.5, 0], ["O", "4j", 0.243, 0.243, 0]]}}, "notes_on_the_results": {"notes": ["Through its 8 O, Sr shares faces with 2 Sr, edges with 4 Sr, 4 Cu and 4 Pd, and corners with 8 Sr. Through its 4 O, Cu shares edges with 8 Sr, and corners with 4 Pd. Through its 4 O, Pd shares edges with 8 Sr, and corners with 4 Cu.", "The formation energy is relative to fcc Sr (ferromagnetic in r²SCAN, unlike the real metal; the moments lower that metal by about 8 meV per Sr atom), Cu's fitted energy, fcc Pd (ferromagnetic in r²SCAN, unlike the real metal; the moments lower that metal by about 10 meV per Pd atom) and O₂'s fitted energy.", "Occupations of the d shells' natural orbitals, out of 1 for each spin, with U = 3 eV on Cu: Cu, majority 1.00 × 3, 0.97 × 2 and minority 1.00 × 3, 0.97, 0.42.", "The electrons with a U may settle in several states, and this is the lowest that a search found in this cell."]}, "run_times": {"relaxation_and_ground_state": ["r²SCAN+U single point, 17 runs: from 8 s (8 atoms, 250 k-points, light settings) to 27 s (8 atoms, 784 k-points, spin-polarised) on 4 vCPUs (AMD EPYC), summing to 4.5 min.", "r²SCAN+U single point, 6 runs (spin-polarised): from 10 s (32 atoms, 72 k-points, light settings) to 23 s (16 atoms, 448 k-points) on 16 vCPUs (AMD EPYC), summing to 91 s.", "r²SCAN+U search for the lowest filling of the orbitals, 2 runs (spin-polarised, light settings): 5 s (8 atoms, 45 k-points) and 8 s (16 atoms, 18 k-points) on 4 vCPUs (AMD EPYC).", "r²SCAN+U relaxation, 2 runs (spin-polarised, 5 steps): 8 s (8 atoms, 350 k-points) and 16 s (16 atoms, 80 k-points) on 16 vCPUs (AMD EPYC).", "r²SCAN+U single point with band energies, 3 runs (16 atoms, 448 k-points, spin-polarised): from 29 s (bands at 30 k-points) to 42 s (bands at 130 k-points) on 16 vCPUs (AMD EPYC), summing to 1.7 min.", "Together these used 76 vCPU-minutes."]}}